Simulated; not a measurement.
{"material": "amorphous SiO₂/largely crystalline HfO₂ with an oxide layer of 50% Ra and 50% Yb", "family": "dipole layers between amorphous silica and largely crystalline hafnia", "design": {"dopant": "Yb", "codopant": "Ra", "share": 50}, "added_cations_1e14_per_cm2": {"Ra": 3.63, "Yb": 3.63}, "method": "Learned potentials made this structure. NEP89 quenched the two films, and PET-MAD relaxed them, and then, with every mass set to 25 u, melted the middle of the stack at 5000 K, held it at 3200 K for 4.5 ps, cooled it to 1400 K in 9 ps and then to 100 K, and relaxed it. r²SCAN in VASP at 420 eV (PAW, Γ point, dipole correction) then relaxed it for up to 12 steps, towards 0.12 eV/Å. Atoms tagged 0 stayed where the potentials put them, and those tagged 2 moved as one body. A threshold shift is the vacuum step of a blank, which is the same stack with a layer of HfO₂, less this stack's. The learned potential is poor for open 4f shells, so it melted Lu in place of Yb, and only the DFT relaxation tells the two apart. There Yb is trivalent, with its 4f electrons held in the core, so their levels are left out of the gap. Our DFT code has no PAW file of Eu, Gd or Yb with 4f in the core, so VASP calculated these cells. The undoped ones are our DFT code's.", "check_against_measurements": "This method missed its check: for six elements, differences between mean shifts were 0.32 V off, where 0.25 was allowed and predicting no change gives 0.44. That supports a large change's direction, and not its size. The other quantities are unchecked. No measured shift was compared for Ra. No measured shift was compared for Yb.", "limits": "There is no silicon channel, gate metal or fixed charge, and the layer was put at the interface by hand. The potentials have no explicit long-range electrostatics. PET-MAD's energies favour large dipoles more than r²SCAN's do, so it probably exaggerates differences between layers. The slab's free faces can set its gap. The melt's height is fixed by an assumed volume for each oxide, which the added thickness mostly repeats.", "note": "This is one small glass. Its step scatters from glass to glass by 0.6 to 1.2 V, depending on the layer, so only the mean of many is a prediction. A state's shares are of its weight inside VASP's PAW spheres, and another division would give other shares.", "zero_of_the_shifts": "The blank only adds HfO₂ to HfO₂, which should shift nothing, yet its vacuum step lies 0.26 ± 0.05 V from that of the stack with no layer, for an unknown cause. So the zero of these shifts is unsure by about that much, and those from the blank were mostly more negative than the measured ones.", "threshold_shift_of_all_cells_V": {"mean": -0.791, "standard_error": 0.085, "cells": 128, "mean_from_the_stack_with_no_layer": -0.526}, "r2SCAN": {"vacuum_step_hafnia_less_silica_eV": -1.381, "slab_gap_eV": 3.732, "highest_filled_state_shares": {"O": 0.93, "Si": 0.0, "Hf": 0.05, "Yb": 0.01, "Ra": 0.01}, "lowest_empty_state_shares": {"O": 0.22, "Si": 0.0, "Hf": 0.78, "Yb": 0.0, "Ra": 0.0}, "threshold_shift_V": -0.542, "largest_force_left_eV_per_angstrom": 0.117, "dopants": {"Ra": {"effective_coordination_number": 6.22, "oxygen_bond_angstrom": 2.781, "share_of_its_oxygens_on_Si": 0.3, "share_of_its_oxygens_on_Hf": 0.65}, "Yb": {"effective_coordination_number": 5.13, "oxygen_bond_angstrom": 2.178, "share_of_its_oxygens_on_Si": 0.47, "share_of_its_oxygens_on_Hf": 0.53}}, "Si_O_Si_bridges": 44, "oxygens_on_one_Si": 8, "O_O_bonds": 0}, "structure_from_the_learned_potentials": {"cell_angstrom": [10.5, 10.5, 29.0], "elements": "O O O O O Si O Si O O O O Si O Si O Si O Si O O O O Si O Si Si Si O Si O O O Si O Si Si O Si Si O O Si O O Si O Si O O O O O O O Si Si O O O O Si O O O O O O Si O O Si O O O O Hf O Hf Hf Hf Hf O O O O O O O Hf O O O O O O Hf O Hf Hf O O O O O O Hf O O O O Hf O Hf O O O Hf O Hf O O O O Hf O O O O O Hf Hf Hf O O Hf Hf O O Hf O Hf Hf Hf O Yb O O Yb Yb O Ra O O O Ra O Ra Ra O O Yb", "tags": "111010001010100110011111111010010001111111010010001100111010000001000010112111222221212221211121221211112122112121212222221122122212111112112112111111111111111111", "positions_angstrom": [[4.722, 1.212, 10.547], [2.412, 7.869, 9.932], [5.876, 4.866, 11.51], [7.817, 4.798, 7.866], [1.635, 5.047, 14.176], [1.522, 1.25, 6.115], [5.402, 3.393, 7.609], [4.64, 0.647, 6.246], [9.709, 8.613, 13.957], [2.52, 8.545, 5.295], [4.065, 4.472, 9.681], [1.077, 5.396, 6.596], [4.694, 0.149, 9.316], [9.558, 6.74, 7.827], [8.636, 4.002, 6.71], [0.664, 3.066, 9.57], [1.988, 8.187, 11.488], [3.071, 0.876, 6.001], [10.462, 2.067, 8.469], [3.254, 5.475, 11.982], [0.729, 9.175, 11.6], [7.426, 6.358, 9.725], [5.895, 1.704, 12.995], [10.331, 4.037, 10.556], [9.399, 1.165, 9.275], [3.47, 9.65, 13.751], [6.497, 8.885, 11.017], [1.106, 8.886, 6.013], [8.05, 6.126, 12.299], [4.436, 5.568, 5.614], [0.708, 10.421, 5.552], [10.245, 1.298, 11.836], [4.964, 9.688, 5.613], [10.241, 6.297, 6.408], [1.336, 2.779, 5.51], [7.057, 0.567, 12.638], [4.304, 4.48, 11.275], [7.613, 1.081, 11.198], [4.499, 1.583, 12.108], [9.084, 1.606, 10.823], [1.19, 6.848, 12.165], [9.815, 5.402, 9.86], [2.011, 4.146, 6.142], [3.194, 8.589, 12.514], [1.316, 8.785, 7.639], [4.153, 4.334, 8.094], [3.527, 0.625, 12.973], [5.995, 3.208, 6.085], [0.04, 7.7, 5.63], [4.352, 5.691, 7.235], [0.742, 4.343, 11.848], [4.631, 9.415, 14.833], [7.597, 3.036, 5.979], [9.241, 5.176, 5.74], [3.141, 10.166, 9.227], [1.763, 5.36, 12.609], [6.835, 6.184, 11.236], [9.753, 3.099, 7.451], [5.829, 7.437, 11.361], [5.626, 4.54, 5.22], [3.855, 8.33, 7.534], [4.02, 8.399, 5.904], [4.667, 7.1, 5.168], [5.421, 1.825, 5.481], [1.115, 1.322, 7.66], [5.754, 9.492, 9.705], [2.792, 3.655, 7.495], [5.012, 0.698, 7.831], [2.661, 8.774, 8.556], [3.067, 4.83, 5.1], [3.959, 3.1, 12.045], [8.626, 5.834, 8.796], [6.569, 5.869, 19.991], [3.868, 6.908, 16.835], [2.183, 2.202, 23.898], [4.117, 4.993, 18.565], [3.736, 10.472, 19.491], [6.96, 4.401, 17.972], [7.433, 8.6, 23.472], [2.181, 6.014, 22.376], [0.433, 8.601, 23.474], [0.433, 3.35, 23.474], [7.433, 7.127, 22.084], [9.522, 6.562, 20.266], [0.432, 9.852, 21.889], [7.903, 2.345, 16.048], [0.433, 1.879, 22.084], [5.684, 7.455, 23.898], [0.433, 4.602, 21.891], [7.226, 3.744, 19.931], [9.181, 9.894, 23.845], [5.527, 3.159, 20.47], [7.542, 1.924, 18.853], [9.43, 0.398, 20.179], [9.182, 2.202, 23.897], [6.497, 10.08, 17.727], [3.933, 8.6, 23.475], [7.432, 1.877, 22.083], [5.419, 5.551, 17.043], [5.682, 6.014, 22.376], [2.038, 9.749, 14.61], [1.958, 0.598, 20.235], [0.371, 1.314, 15.019], [0.554, 0.332, 17.784], [2.182, 7.453, 23.9], [6.64, 7.18, 17.205], [5.682, 0.764, 22.373], [9.182, 7.453, 23.899], [4.084, 8.468, 19.049], [2.161, 5.834, 20.302], [3.93, 4.6, 21.892], [10.292, 8.627, 20.191], [7.432, 9.851, 21.888], [2.867, 6.86, 18.683], [3.931, 9.85, 21.89], [3.861, 1.934, 18.88], [2.18, 9.895, 23.848], [2.182, 0.765, 22.374], [0.433, 7.128, 22.085], [9.183, 0.765, 22.372], [5.682, 2.204, 23.898], [5.682, 4.646, 23.85], [9.397, 3.502, 19.617], [3.46, 10.307, 17.386], [7.432, 3.349, 23.474], [3.933, 1.878, 22.085], [9.593, 4.47, 15.524], [3.932, 7.126, 22.088], [7.43, 4.601, 21.891], [2.18, 4.645, 23.851], [7.364, 0.069, 19.466], [9.183, 6.014, 22.375], [7.854, 6.749, 18.812], [0.16, 2.893, 17.487], [8.528, 8.692, 19.112], [1.884, 0.51, 16.296], [3.663, 3.604, 19.915], [9.182, 4.643, 23.847], [1.228, 8.185, 19.06], [8.805, 3.645, 17.203], [5.683, 9.895, 23.847], [0.367, 1.728, 19.271], [0.381, 4.991, 19.436], [3.933, 3.349, 23.475], [8.213, 0.5, 13.712], [0.97, 3.329, 15.421], [5.618, 4.516, 15.473], [1.412, 5.681, 17.835], [0.152, 10.47, 13.323], [9.505, 7.753, 12.077], [6.116, 9.788, 12.334], [0.301, 6.856, 15.748], [2.684, 2.248, 16.034], [9.282, 5.649, 17.945], [1.594, 3.295, 19.744], [7.641, 3.849, 13.743], [8.936, 3.266, 10.918], [5.246, 2.051, 16.588], [8.657, 10.405, 16.138], [5.592, 0.35, 20.285], [8.095, 8.783, 10.979], [4.947, 8.785, 16.894]]}, "structure_after_r2SCAN": {"cell_angstrom": [10.5, 10.5, 29.0], "elements": "O O O O O Si O Si O O O O Si O Si O Si O Si O O O O Si O Si Si Si O Si O O O Si O Si Si O Si Si O O Si O O Si O Si O O O O O O O Si Si O O O O Si O O O O O O Si O O Si O O O O Hf O Hf Hf Hf Hf O O O O O O O Hf O O O O O O Hf O Hf Hf O O O O O O Hf O O O O Hf O Hf O O O Hf O Hf O O O O Hf O O O O O Hf Hf Hf O O Hf Hf O O Hf O Hf Hf Hf O Yb O O Yb Yb O Ra O O O Ra O Ra Ra O O Yb", "tags": "111010001010100110011111111010010001111111010010001100111010000001000010112111222221212221211121221211112122112121212222221122122212111112112112111111111111111111", "positions_angstrom": [[4.665, 1.27, 10.501], [2.384, 7.88, 9.924], [5.824, 4.9, 11.482], [7.817, 4.798, 7.866], [1.56, 5.134, 14.142], [1.522, 1.25, 6.115], [5.402, 3.393, 7.609], [4.64, 0.647, 6.246], [9.556, 8.719, 13.864], [2.52, 8.545, 5.295], [4.03, 4.508, 9.667], [1.077, 5.396, 6.596], [4.647, 0.179, 9.306], [9.558, 6.74, 7.827], [8.636, 4.002, 6.71], [0.658, 3.057, 9.57], [1.903, 8.224, 11.46], [3.071, 0.876, 6.001], [10.462, 2.067, 8.469], [3.201, 5.541, 11.958], [0.652, 9.217, 11.566], [7.408, 6.362, 9.698], [5.785, 1.716, 12.94], [10.312, 4.03, 10.546], [9.324, 1.186, 9.184], [3.302, 9.742, 13.678], [6.437, 8.902, 10.991], [1.106, 8.886, 6.013], [8.005, 6.177, 12.258], [4.436, 5.568, 5.614], [0.708, 10.421, 5.552], [10.186, 1.292, 11.679], [4.964, 9.688, 5.613], [10.241, 6.297, 6.408], [1.336, 2.779, 5.51], [6.977, 0.627, 12.547], [4.248, 4.538, 11.262], [7.5, 1.127, 11.086], [4.394, 1.637, 12.051], [8.984, 1.624, 10.724], [1.108, 6.88, 12.123], [9.816, 5.404, 9.852], [2.011, 4.146, 6.142], [3.102, 8.622, 12.491], [1.316, 8.785, 7.639], [4.153, 4.334, 8.094], [3.374, 0.682, 12.852], [5.995, 3.208, 6.085], [0.04, 7.7, 5.63], [4.352, 5.691, 7.235], [0.727, 4.347, 11.828], [4.464, 9.546, 14.752], [7.597, 3.036, 5.979], [9.241, 5.176, 5.74], [3.101, 10.188, 9.201], [1.707, 5.408, 12.58], [6.792, 6.21, 11.201], [9.753, 3.099, 7.451], [5.774, 7.452, 11.319], [5.626, 4.54, 5.22], [3.855, 8.33, 7.534], [4.02, 8.399, 5.904], [4.667, 7.1, 5.168], [5.421, 1.825, 5.481], [1.115, 1.322, 7.66], [5.674, 9.503, 9.697], [2.792, 3.655, 7.495], [5.012, 0.698, 7.831], [2.661, 8.774, 8.556], [3.067, 4.83, 5.1], [3.874, 3.156, 12.006], [8.626, 5.834, 8.796], [6.287, 6.017, 19.799], [3.629, 7.015, 16.652], [1.921, 2.359, 23.665], [3.879, 5.103, 18.414], [3.503, 10.581, 19.303], [6.745, 4.547, 17.805], [7.171, 8.756, 23.238], [1.919, 6.17, 22.143], [0.17, 8.757, 23.241], [0.171, 3.506, 23.24], [7.171, 7.283, 21.85], [9.256, 6.701, 20.069], [0.17, 10.008, 21.656], [7.739, 2.454, 15.924], [0.171, 2.035, 21.851], [5.422, 7.611, 23.664], [0.171, 4.758, 21.658], [6.98, 3.859, 19.738], [8.918, 10.05, 23.612], [5.294, 3.274, 20.336], [7.279, 2.049, 18.696], [9.168, 0.566, 19.993], [8.92, 2.359, 23.664], [6.274, 10.184, 17.576], [3.671, 8.756, 23.242], [7.17, 2.034, 21.85], [5.174, 5.643, 16.872], [5.42, 6.17, 22.142], [1.866, 9.867, 14.513], [1.727, 0.723, 20.04], [0.237, 1.485, 14.917], [0.341, 0.55, 17.648], [1.92, 7.61, 23.667], [6.386, 7.276, 17.043], [5.42, 0.921, 22.14], [8.92, 7.609, 23.666], [3.798, 8.552, 18.886], [1.844, 6.024, 20.099], [3.668, 4.756, 21.659], [10.053, 8.718, 19.964], [7.17, 10.007, 21.655], [2.632, 6.928, 18.468], [3.668, 10.006, 21.657], [3.649, 2.026, 18.709], [1.918, 10.051, 23.615], [1.92, 0.921, 22.141], [0.171, 7.284, 21.851], [8.92, 0.921, 22.139], [5.42, 2.36, 23.665], [5.42, 4.802, 23.617], [9.122, 3.654, 19.553], [3.243, 10.391, 17.233], [7.17, 3.506, 23.241], [3.671, 2.034, 21.852], [9.421, 4.588, 15.384], [3.67, 7.283, 21.854], [7.168, 4.757, 21.657], [1.917, 4.801, 23.618], [7.115, 0.203, 19.289], [8.921, 6.17, 22.142], [7.6, 6.874, 18.632], [-0.086, 3.139, 17.468], [8.296, 8.822, 18.921], [1.692, 0.66, 16.183], [3.452, 3.673, 19.719], [8.92, 4.799, 23.614], [0.913, 8.266, 18.757], [8.572, 3.812, 17.01], [5.421, 10.052, 23.614], [0.128, 1.878, 19.163], [0.136, 5.082, 19.219], [3.67, 3.506, 23.242], [8.17, 0.657, 13.578], [0.822, 3.511, 15.423], [5.411, 4.618, 15.327], [1.219, 5.701, 17.626], [-0.011, 10.582, 13.269], [9.435, 7.8, 12.024], [6.082, 9.803, 12.311], [0.157, 7.015, 15.639], [2.491, 2.383, 16.016], [9.048, 5.807, 17.776], [1.382, 3.426, 19.631], [7.529, 3.843, 13.614], [8.885, 3.286, 10.856], [5.121, 2.069, 16.387], [8.504, 10.484, 16.065], [5.344, 0.453, 20.093], [8.03, 8.815, 10.908], [4.743, 8.867, 16.777]]}, "run_times": ["melt and quench of 2 cells with the learned potential PET-MAD, 64 runs (162 atoms): 2,057 to 6,083 s each on 4 vCPUs (AMD EPYC, Intel Xeon).", "r²SCAN relaxation in VASP, 128 runs (162 atoms): 1,213 to 7,098 s each on 16 vCPUs (AMD EPYC, Intel Xeon).", "HSE06 single point in VASP, 4 runs (162 atoms): 1,849 to 2,240 s each on 16 vCPUs (AMD EPYC, Intel Xeon)."]}